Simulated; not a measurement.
{"stack_from_the_bottom_up": "Ir(111) | 7 atomic planes of N-terminated TiN(111) | Ir(111)", "subject": "The electrical resistance and the adhesion of a thin crystalline layer between two conductors, as at the floor of a via in a chip's wiring.", "series": ["Conductors on both sides of 7 atomic planes of N-terminated TiN(111) (what changes is the conductor, and with it the match of the lattices)", "Films of N-terminated TiN(111) between two crystals of Ir(111) (what changes is the film's thickness)", "Liners between two crystals of Ir(111) (what changes is the liner, which is one sheet, a film of about 1 nm, or a few such films)"], "method": {"structure": "Plane-wave PAW r²SCAN in our DFT code, at 0 K, with a smooth cutoff centred on 570 eV and no spin–orbit coupling. The slab has 246 atoms and 102 Å², with vacuum beyond it and a dipole correction. Its crystals share one plane lattice, at which each bulk was relaxed along the normal. Each lead's outer planes keep that bulk's spacing, and the upper ones move as one block. The rest was relaxed with 8 k-points in the plane and 0.2 eV of Gaussian smearing, without spin.", "search": "The learned potentials PET-MAD-XS and PET-MAD proposed forms, in 1,260 relaxations and short anneals. Those varied each crystal's translation and twin, and the number of each lead's atoms at its face (by whole formula units), which come from or go to its bulk. The first, independent searches ended 0.00 and 0.02 J/m² over PET-MAD's lowest, and others went on from their forms, so a lower one may well exist. r²SCAN relaxed 7 forms, and the lowest that kept both leads' crystals whole is given. The faces, their terminations and orientation, and the repeat were chosen, and not searched. The interfaces were kept sharp, so mixing and reaction weren't tried.", "resistance": "Landauer transmission at zero bias between two semi-infinite perfect crystals, from plane-wave PAW DFT in our DFT code, in r²SCAN, PBEsol and LAK (the meta-GGA of Lebeda, Aschebrock and Kümmel), all on one structure. The junction's potential comes from a slab of 406 atoms, with about 15 Å or more of each crystal, k-points that span 38 Å or more, a Gaussian smearing of 0.1 eV and no search for lower electronic states. Each crystal's potential comes from a bulk run of its own. The plane waves fade out smoothly around 570 eV in r²SCAN, 480 eV in PBEsol and 570 eV in LAK. The conductance per area, G, is averaged over the electrons' energies at 300 K, with the atoms at rest, and is summed over 52 inequivalent k-points in r²SCAN, on a fixed mesh of 10×10. With G₁ and G₂ the perfect crystals' ballistic conductances, the specific resistance is 1/G − (1/G₁ + 1/G₂)/2, a formula that takes the arriving electrons' directions to be randomised. 1 fΩ m² is 10⁻¹⁵ Ω m².", "adhesion": "The work of adhesion parts two materials. A bare lead is left with a perfect, pure face, for which any atoms come from or go to its bulk, and a film stays on its other side. Each half keeps the stack's plane lattice, and was shaken and relaxed by r²SCAN, with no search for reconstructions. The energies are single points with 16 k-points and 0.15 eV of smearing, extrapolated to none, each with a search for lower electronic states, which tries other magnetic orders in r²SCAN only. PBEsol and RPBE use r²SCAN's structures, scaled evenly to their own mean volume of the two leads."}, "checks_and_errors": {"resistance": "This method missed its lab check. On sharp joins of 27 pairs of elemental metals, the main method differed from the resistances measured in cold, mostly sputtered multilayers by a factor of 1.8 on average, with 16 too high, and several off by over threefold. A magnet counted by a quarter of the sum of its two spins' resistances. Without the 4 pairs that mix most in those samples the mean factor was 1.6. Where two pairs' measurements differ by over 75%, it ordered them rightly 83% of the time. Through a layer of h-BN it was many orders of magnitude under the one measurement, whose transferred sheet may not have been in clean contact. We found no usable measurement for a conducting liner, a residue or a compound's join. As a second code, SIESTA with TBtrans repeated 88 of our smaller junctions in PBEsol, on the same structures and by the same formula. Of those, 53 had a liner or residue, and 81 were drawn at random. It gave no result on 2 more. It hadn't finished 2 more. Our DFT code's whole resistance differed from SIESTA's by a median 1.9%, and by at most 17%.", "adhesion": "Works of adhesion missed our lab check, on 12 similar pairs, nearly all with Cu. Clean cells at 0 K differed from the measurements, most of which were made hot, by 99% of their size on average (10 too high).", "our_tests_of_these_stacks": "In 12 stacks, longer leads with refined k-points moved the resistance by under 4%, but by 9% through graphene. In eight, denser k-points moved the work by under 1%. Relaxing 4 Å more of each lead moved the work by up to 3%, and the resistance by up to 4% in six joins and by 5, 9 and 21% through three crystalline films. In 11 such stacks drawn at random, a search of twice the effort from another seed found a form over 0.01 J/m² lower once, by 0.08 J/m². The match matters more: Mo(001) | TiN(001) | Mo(001) had about three times the resistance and twice the adhesion with Mo[100] along TiN[110], atom for atom, as with their cube axes aligned, at 8:9 cells.", "limits": "The film has no vacancies or grain boundaries, and its atoms are at rest, so it lacks a real film's own resistivity, and its resistance needn't rise with its thickness. A real liner is often amorphous, off its formula or oxidised. A small repeat has no widely spaced misfit dislocations, and fixes the crystals' orientation and strain."}, "layers_in_r²SCAN": {"lower Ir": {"crystal": "fcc", "surface_cells": 16, "principal_strains_in_the_plane_percent": [-0.3, -0.3], "strain_along_the_normal_percent": 0.1}, "TiN": {"crystal": "rock salt", "surface_cells": 13, "principal_strains_in_the_plane_percent": [0.5, 0.5], "height_from_its_lowest_atom_to_its_highest_A": 7.31, "mean_and_largest_distance_of_an_atom_from_its_crystal's_site_A": [0.1, 0.27], "least_angle_between_its_closest_rows_of_metal_atoms_and_those_of_the_crystal_below_deg": 14}, "upper Ir": {"crystal": "fcc", "surface_cells": 16, "principal_strains_in_the_plane_percent": [-0.3, -0.3], "strain_along_the_normal_percent": 0.1, "least_angle_between_its_closest_rows_of_metal_atoms_and_those_of_the_crystal_below_deg": 14, "orientation": "the lower lead's, turned by 180° about the normal"}, "atoms_added_to_the_lower_and_the_upper_lead's_perfect_face": [-2, -3]}, "resistance": {"by_method": {"r²SCAN": {"specific_resistance_fOhm_m2": 2.21, "conductance_per_fOhm_m2": 0.3651, "perfect_crystal's_ballistic_conductance_per_fOhm_m2": 1.88, "percent_of_channels_reflected": 80.6, "change_in_the_resistance_on_every_other_k_point_percent": 0.1}, "PBEsol": {"specific_resistance_fOhm_m2": 2.03, "conductance_per_fOhm_m2": 0.3905, "perfect_crystal's_ballistic_conductance_per_fOhm_m2": 1.9, "percent_of_channels_reflected": 79.5, "change_in_the_resistance_on_every_other_k_point_percent": 0.0}, "LAK": {"specific_resistance_fOhm_m2": 2.32, "conductance_per_fOhm_m2": 0.3496, "perfect_crystal's_ballistic_conductance_per_fOhm_m2": 1.85, "percent_of_channels_reflected": 81.1, "change_in_the_resistance_on_every_other_k_point_percent": -0.1}, "PBEsol+SOC": {"no_result": "It ran out of memory."}}, "range_across_methods_as_percent_of_their_mean": 13.0, "what_it_adds_to_a_via_of_10_by_10_nm_in_r²SCAN_ohm": 22.1}, "adhesion": {"lower Ir | TiN": {"work_of_adhesion_J_m2": {"r²SCAN": 1.81, "PBEsol": 2.23, "RPBE": 1.11}, "work_functions_of_the_parted_faces_in_r²SCAN_eV": {"lower half": 5.57, "upper half": 6.67}}, "TiN | upper Ir": {"work_of_adhesion_J_m2": {"r²SCAN": 1.82, "PBEsol": 2.19, "RPBE": 1.15}, "work_functions_of_the_parted_faces_in_r²SCAN_eV": {"lower half": 6.67, "upper half": 5.57}}}, "other_low_forms": [{"upper_lead's_orientation": "turned by 180° about the normal from the given form's", "r²SCAN_energy_over_the_given_form_J_m2": 0.006, "atoms_added_to_the_lower_and_the_upper_lead's_perfect_face": [-2, -2], "r²SCAN_specific_resistance_fOhm_m2": 1.96}], "with_copper_for_comparison": {"Cu(111) | 7 atomic planes of N-terminated TiN(111) | Cu(111)": {"specific_resistance_fOhm_m2": {"r²SCAN": 2.62, "PBEsol": 2.2, "LAK": 2.89}, "work_of_adhesion_J_m2": {"r²SCAN": 1.85, "PBEsol": 2.19, "RPBE": 0.94}}}, "bonds_and_charges_in_r²SCAN": {"lower Ir | TiN": {"spacing_of_the_two_first_layers_A": 1.88, "their_ranges_of_heights_A": [0.07, 0.29], "pairs_of_the_two_materials": {"Ir-N": {"shortest_A": 1.99, "within_2.54_A": {"per_nm2": 14.7, "mean_A": 2.07}}, "Ir-Ti": {"shortest_A": 2.89, "within_3.43_A": {"per_nm2": 22.6, "mean_A": 3.18}}}, "atoms_at_the_interface": {"lower Ir": {"Ir": {"atoms": 14, "mean_bader_charge_e": 0.23}}, "TiN": {"N": {"atoms": 13, "mean_bader_charge_e": -1.41}}}}, "TiN | upper Ir": {"spacing_of_the_two_first_layers_A": 1.87, "their_ranges_of_heights_A": [0.24, 0.04], "pairs_of_the_two_materials": {"N-Ir": {"shortest_A": 1.98, "within_2.54_A": {"per_nm2": 12.8, "mean_A": 2.0}}, "Ti-Ir": {"shortest_A": 2.95, "within_3.43_A": {"per_nm2": 18.6, "mean_A": 3.14}}}, "atoms_at_the_interface": {"TiN": {"N": {"atoms": 13, "mean_bader_charge_e": -1.41}}, "upper Ir": {"Ir": {"atoms": 13, "mean_bader_charge_e": 0.24}}}}, "the leads' deeper relaxed planes": {"lower Ir": {"Ir": {"atoms": 32, "mean_bader_charge_e": 0.0}}, "upper Ir": {"Ir": {"atoms": 32, "mean_bader_charge_e": 0.0}}}, "net_bader_charge_e_per_nm2": {"lower Ir": 3.3, "TiN": -6.5, "upper Ir": 3.2}}, "structure": {"about": "The relaxed slab. Its first 32 atoms and its next 32 are perfect crystal, which the lower and the upper lead continue.", "cell_A": [[10.8468, 0.0, 0.0], [-5.4234, 9.3936, 0.0], [0.0, 0.0, 42.0]], "atoms_A": [["Ir", 5.423, 3.131, 8.723], ["Ir", 4.068, 5.48, 8.723], ["Ir", 2.712, 7.828, 8.723], ["Ir", 6.779, 0.783, 8.723], ["Ir", 8.135, 3.131, 8.723], ["Ir", 6.779, 5.48, 8.723], ["Ir", 5.423, 7.828, 8.723], ["Ir", 9.491, 0.783, 8.723], ["Ir", 0.0, 3.131, 8.723], ["Ir", -1.356, 5.48, 8.723], ["Ir", -2.712, 7.828, 8.723], ["Ir", 1.356, 0.783, 8.723], ["Ir", 2.712, 3.131, 8.723], ["Ir", 1.356, 5.48, 8.723], ["Ir", 0.0, 7.828, 8.723], ["Ir", 4.068, 0.783, 8.723], ["Ir", 4.068, 3.914, 6.5], ["Ir", 2.712, 6.262, 6.5], ["Ir", 1.356, 8.611, 6.5], ["Ir", 5.423, 1.566, 6.5], ["Ir", 6.779, 3.914, 6.5], ["Ir", 5.423, 6.262, 6.5], ["Ir", 4.068, 8.611, 6.5], ["Ir", 8.135, 1.566, 6.5], ["Ir", -1.356, 3.914, 6.5], ["Ir", -2.712, 6.262, 6.5], ["Ir", -4.068, 8.611, 6.5], ["Ir", 0.0, 1.566, 6.5], ["Ir", 1.356, 3.914, 6.5], ["Ir", 0.0, 6.262, 6.5], ["Ir", -1.356, 8.611, 6.5], ["Ir", 2.712, 1.566, 6.5], ["Ir", 7.379, 4.1, 32.648], ["Ir", 8.735, 1.751, 32.648], ["Ir", 4.667, 8.797, 32.648], ["Ir", 6.023, 6.448, 32.648], ["Ir", 4.667, 4.1, 32.648], ["Ir", 6.023, 1.751, 32.648], ["Ir", 1.955, 8.797, 32.648], ["Ir", 3.311, 6.448, 32.648], ["Ir", 1.955, 4.1, 32.648], ["Ir", 3.311, 1.751, 32.648], ["Ir", -0.756, 8.797, 32.648], ["Ir", 0.6, 6.448, 32.648], ["Ir", -0.756, 4.1, 32.648], ["Ir", 0.6, 1.751, 32.648], ["Ir", -3.468, 8.797, 32.648], ["Ir", -2.112, 6.448, 32.648], ["Ir", 6.023, 4.883, 34.871], ["Ir", 7.379, 2.534, 34.871], ["Ir", 8.735, 0.186, 34.871], ["Ir", 4.667, 7.231, 34.871], ["Ir", 3.311, 4.883, 34.871], ["Ir", 4.667, 2.534, 34.871], ["Ir", 6.023, 0.186, 34.871], ["Ir", 1.955, 7.231, 34.871], ["Ir", 0.6, 4.883, 34.871], ["Ir", 1.955, 2.534, 34.871], ["Ir", 3.311, 0.186, 34.871], ["Ir", -0.756, 7.231, 34.871], ["Ir", -2.112, 4.883, 34.871], ["Ir", -0.756, 2.534, 34.871], ["Ir", 0.6, 0.186, 34.871], ["Ir", -3.468, 7.231, 34.871], ["Ir", 5.311, 7.991, 15.341], ["Ir", 9.53, 1.097, 15.325], ["Ir", 6.612, 5.534, 15.352], ["Ir", 1.397, 0.892, 15.327], ["Ir", -1.556, 5.397, 15.315], ["Ir", -2.801, 7.82, 15.328], ["Ir", 4.146, 0.715, 15.332], ["Ir", 2.913, 3.116, 15.336], ["Ir", 0.176, 3.353, 15.351], ["Ir", -0.06, 7.68, 15.319], ["Ir", 6.868, 0.61, 15.343], ["Ir", 5.643, 3.02, 15.319], ["Ir", 3.994, 5.479, 15.291], ["Ir", 2.58, 7.608, 15.363], ["Ir", 8.141, 1.59, 13.168], ["Ir", 6.805, 3.917, 13.159], ["Ir", 5.387, 6.301, 13.15], ["Ir", 4.029, 8.652, 13.174], ["Ir", 0.014, 1.62, 13.157], ["Ir", -1.349, 3.913, 13.171], ["Ir", -2.752, 6.255, 13.158], ["Ir", -4.093, 8.643, 13.161], ["Ir", 2.747, 1.57, 13.152], ["Ir", 1.397, 3.938, 13.146], ["Ir", -0.021, 6.219, 13.155], ["Ir", -1.374, 8.584, 13.156], ["Ir", 5.469, 1.533, 13.157], ["Ir", 4.115, 3.914, 13.149], ["Ir", 2.678, 6.24, 13.134], ["Ir", 1.347, 8.547, 13.158], ["Ir", 6.787, 2.353, 10.93], ["Ir", 5.422, 4.702, 10.929], ["Ir", 4.062, 7.05, 10.923], ["Ir", 8.131, 0.0, 10.933], ["Ir", -1.358, 2.357, 10.931], ["Ir", -2.712, 4.695, 10.929], ["Ir", -4.078, 7.051, 10.928], ["Ir", -0.012, 0.006, 10.933], ["Ir", 1.364, 2.351, 10.926], ["Ir", 0.007, 4.697, 10.929], ["Ir", -1.364, 7.042, 10.923], ["Ir", 2.708, -0.001, 10.917], ["Ir", 4.076, 2.344, 10.924], ["Ir", 2.713, 4.695, 10.915], ["Ir", 1.351, 7.041, 10.921], ["Ir", 5.421, -0.007, 10.925], ["N", 4.392, 0.55, 17.303], ["N", 1.493, 1.167, 17.298], ["N", 9.435, 1.909, 17.166], ["N", 6.459, 2.72, 17.16], ["N", 3.526, 3.409, 17.243], ["N", 0.659, 4.128, 17.157], ["N", -2.176, 4.868, 17.175], ["N", 5.739, 5.56, 17.21], ["N", 2.808, 6.298, 17.014], ["N", -0.085, 7.047, 17.227], ["N", -3.009, 7.738, 17.306], ["N", 4.89, 8.376, 17.256], ["N", 1.92, 9.19, 17.173], ["Ti", 0.247, 8.737, 18.178], ["Ti", 2.759, 0.024, 18.234], ["Ti", -0.194, 0.694, 18.157], ["Ti", 7.735, 1.502, 18.081], ["Ti", 4.815, 2.249, 18.175], ["Ti", 1.889, 2.903, 18.137], ["Ti", -0.989, 3.603, 18.123], ["Ti", 6.996, 4.366, 18.113], ["Ti", 4.028, 5.113, 18.165], ["Ti", 1.116, 5.786, 18.144], ["Ti", -1.745, 6.526, 18.181], ["Ti", 6.156, 7.225, 18.194], ["Ti", 3.179, 7.97, 18.164], ["N", 6.109, 0.998, 19.493], ["N", 3.175, 1.722, 19.531], ["N", 0.253, 2.432, 19.501], ["N", 8.195, 3.16, 19.476], ["N", 5.272, 3.891, 19.486], ["N", 2.346, 4.609, 19.471], ["N", -0.556, 5.321, 19.494], ["N", -3.462, 6.036, 19.526], ["N", 4.449, 6.762, 19.489], ["N", 1.535, 7.484, 19.475], ["N", -1.385, 8.205, 19.541], ["N", -4.314, 8.925, 19.543], ["N", 9.026, 0.264, 19.481], ["Ti", 1.946, 9.166, 20.656], ["Ti", 4.434, 0.5, 20.718], ["Ti", 1.502, 1.26, 20.708], ["Ti", 9.436, 1.956, 20.678], ["Ti", 6.517, 2.661, 20.678], ["Ti", 3.593, 3.395, 20.688], ["Ti", 0.691, 4.146, 20.701], ["Ti", -2.22, 4.845, 20.72], ["Ti", 5.714, 5.538, 20.693], ["Ti", 2.797, 6.276, 20.671], ["Ti", -0.121, 7.002, 20.697], ["Ti", -3.052, 7.726, 20.747], ["Ti", 4.876, 8.442, 20.679], ["N", 7.768, 1.473, 21.864], ["N", 4.861, 2.189, 21.895], ["N", 1.94, 2.922, 21.911], ["N", -0.981, 3.643, 21.914], ["N", 6.955, 4.353, 21.906], ["N", 4.036, 5.083, 21.871], ["N", 1.115, 5.79, 21.887], ["N", -1.82, 6.512, 21.942], ["N", 6.128, 7.258, 21.889], ["N", 3.19, 7.973, 21.843], ["N", 0.262, 8.687, 21.888], ["N", 2.769, 0.028, 21.916], ["N", -0.15, 0.762, 21.876], ["Ti", 9.009, 0.287, 23.182], ["Ti", 6.092, 0.964, 23.212], ["Ti", 3.211, 1.717, 23.203], ["Ti", 0.258, 2.442, 23.254], ["Ti", 8.139, 3.163, 23.272], ["Ti", 5.254, 3.9, 23.213], ["Ti", 2.372, 4.577, 23.216], ["Ti", -0.596, 5.252, 23.348], ["Ti", -3.461, 6.094, 23.355], ["Ti", 4.462, 6.812, 23.186], ["Ti", 1.532, 7.44, 23.183], ["Ti", -1.365, 8.188, 23.285], ["Ti", -4.293, 8.997, 23.232], ["N", 9.402, 1.951, 24.141], ["N", 6.478, 2.636, 24.174], ["N", 3.649, 3.377, 24.223], ["N", 0.737, 4.113, 24.244], ["N", -2.259, 4.806, 24.321], ["N", 5.685, 5.621, 24.128], ["N", 2.82, 6.293, 24.098], ["N", -0.11, 6.947, 24.192], ["N", -3.069, 7.794, 24.231], ["N", 4.846, 8.503, 24.085], ["N", 1.937, 9.133, 24.079], ["N", 4.419, 0.488, 24.21], ["N", 1.53, 1.28, 24.223], ["Ir", -0.705, 2.544, 28.211], ["Ir", 0.621, 0.151, 28.214], ["Ir", -3.474, 7.177, 28.219], ["Ir", -2.088, 4.901, 28.238], ["Ir", 7.456, 2.556, 28.211], ["Ir", 8.767, 0.184, 28.222], ["Ir", 4.653, 7.181, 28.215], ["Ir", 6.031, 4.827, 28.193], ["Ir", 4.65, 2.516, 28.215], ["Ir", 6.016, 0.23, 28.224], ["Ir", 1.94, 7.26, 28.23], ["Ir", 3.269, 4.859, 28.22], ["Ir", 1.96, 2.543, 28.216], ["Ir", 3.28, 0.185, 28.214], ["Ir", -0.789, 7.26, 28.208], ["Ir", 0.537, 4.931, 28.215], ["Ir", 8.743, 3.317, 30.455], ["Ir", 10.098, 0.967, 30.449], ["Ir", 6.023, 8.0, 30.444], ["Ir", 7.382, 5.658, 30.445], ["Ir", 6.025, 3.315, 30.435], ["Ir", 7.39, 0.973, 30.451], ["Ir", 3.317, 8.014, 30.459], ["Ir", 4.661, 5.658, 30.445], ["Ir", 3.305, 3.315, 30.445], ["Ir", 4.664, 0.971, 30.445], ["Ir", 0.599, 8.026, 30.445], ["Ir", 1.942, 5.676, 30.449], ["Ir", 0.596, 3.323, 30.439], ["Ir", 1.955, 0.964, 30.444], ["Ir", -2.116, 8.009, 30.442], ["Ir", -0.765, 5.672, 30.451], ["Ir", 0.82, 1.627, 26.059], ["Ir", 8.903, 1.753, 26.058], ["Ir", 6.157, 1.949, 26.041], ["Ir", 4.343, 3.895, 26.03], ["Ir", 1.652, 4.139, 26.042], ["Ir", 7.707, 4.208, 26.058], ["Ir", 5.909, 6.224, 26.023], ["Ir", 3.181, 6.407, 26.055], ["Ir", 0.488, 6.656, 26.06], ["Ir", -3.424, 8.552, 26.058], ["Ir", 4.714, 8.697, 26.058], ["Ir", 1.958, 8.895, 26.056], ["Ir", -0.81, 9.1, 26.044]]}, "run_times": ["r²SCAN relaxation of a bulk crystal, in our DFT code, 2 runs (1 to 2 atoms): 5 to 6 s each on 8 vCPUs (AMD EPYC).", "r²SCAN relaxation of the bulk crystals on their common plane lattice, in our DFT code (2 atoms): 31 s on 8 vCPUs (AMD EPYC).", "search for the stack's forms with the learned potentials PET-MAD-XS and PET-MAD, 4 runs (246 atoms): 976 to 2,990 s each on 16 vCPUs (AMD EPYC, Intel Xeon).", "r²SCAN relaxation of the stack, in our DFT code, 7 runs (245 to 251 atoms): 43 to 112 s each on one H200.", "r²SCAN single point of a strained bulk crystal, in our DFT code (1 atoms): 18 s on 16 vCPUs (AMD EPYC).", "r²SCAN single point, in our DFT code, 6 runs (80 to 247 atoms): 112 to 420 s each on one H200.", "r²SCAN relaxation of one of the parted halves, in our DFT code, 4 runs (80 to 169 atoms): 12 to 29 s each on one H200.", "PBEsol relaxation of a bulk crystal, in our DFT code (1 atoms): 5 s on 8 vCPUs (AMD EPYC).", "PBEsol single point, in our DFT code, 5 runs (80 to 246 atoms): 31 to 104 s each on one H200.", "RPBE relaxation of a bulk crystal, in our DFT code (1 atoms): 5 s on 8 vCPUs (AMD EPYC).", "RPBE single point, in our DFT code, 5 runs (80 to 246 atoms): 32 to 104 s each on one H200.", "PBEsol single point of a strained bulk crystal, in our DFT code (1 atoms): 13 s on 16 vCPUs (AMD EPYC).", "RPBE single point of a strained bulk crystal, in our DFT code (1 atoms): 15 s on 16 vCPUs (AMD EPYC).", "r²SCAN transmission in our DFT code, 2 runs (406 to 407 atoms): 268 to 278 s each on one H200.", "PBEsol transmission in our DFT code (406 atoms): 238 s on one H200.", "LAK transmission in our DFT code (406 atoms): 265 s on one H200.", "transmission in our DFT code, with no result as it ran out of memory: 253 s on one H200.", "PBEsol+SOC transmission in our DFT code, in which at least one calculation stopped for want of memory, 2 runs: 3 to 4 s each on 32 vCPUs (AMD EPYC, Intel Xeon)."]}